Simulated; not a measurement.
{"property": "hyperfine couplings of a paramagnetic defect, as ESR and ENDOR would see them", "host": "monoclinic HfO₂", "formula": "HfO2", "defect": "Mo on a site of Hf", "symbol": "Mo_Hf", "charge": -3, "spin_S": "1/2", "method": "Every coupling is calculated by DFT, and not measured, in the plane-wave PAW program VASP 6.6.1 (a patched build), with the tensors as in Szász, Hornos, Marsman and Gali (Phys. Rev. B 88, 075202). Each is under its method's name: the screened hybrid HSE06; DD-PBE0, an unscreened hybrid with a share of 1/ε∞ = 0.22 of exact exchange (with ε∞ from r²SCAN in our DFT code); the meta-GGA r²SCAN; or the GGA PBEsol. With less exact exchange a trapped carrier tends to spread further. The cell has 144 sites, on r²SCAN's lattice from our DFT code, with the Γ point alone, a cutoff of 400 eV and the PAW files Hf_sv, Mo_sv_GW and O. The starting structure and the spin came from an earlier search over sites, shapes and spins, in r²SCAN and HSE06 in our DFT code. HSE06 relaxed it at that spin, aiming at forces under 0.05 eV/Å. Each method was then made self-consistent at that one structure and spin, from HSE06's orbitals. The contact term includes VASP's perturbative term for the core's polarisation at Mo and O, which VASP finds with a GGA's potential in every method. It leaves out the frozen core's polarisation at Hf. No quadrupole coupling is given for Hf, as the field gradient there depends too much on the PAW file or on spin–orbit coupling. The calculation is scalar-relativistic, with no spin–orbit coupling, and so has no g shift and no orbital term. It has no vibrations either. Nuclear spins, moments and abundances are from EasySpin's table, after Stone (IAEA INDC(NDS)-0658 and 0650).", "lab_check": "For transition-metal guests' own nuclei, the method missed its check against 28 measured couplings: HSE06's median error in a coupling's size was 39%, with 8 within 30%. DD-PBE0's was 39%, r²SCAN's 51% and PBEsol's 48%. Even the 16 d³ and d⁵ ions of V to Fe, which have little orbital moment, were all too small in size in HSE06, by 30 to 57%. The 5 d⁷ and d⁸ ions of Co, Ni and Cu, whose orbital term is left out, were all too large, by 15 to 216%. For nuclei other than transition-metal guests' own, the method passed its check against 73 measured couplings of 45 centres: HSE06's median error in a coupling's size was 7%, with 65 within 30%. DD-PBE0's was 7%, r²SCAN's 10% and PBEsol's 19%. HSE06's median error in 16 measured quadrupole couplings' sizes was 8%, and 58 of 71 centres had the point group of their source's model. Signs weren't checked, and many of the measured values were read from abstracts or from others' tables. Another 8 measured centres have no finished calculation.", "known_error": "In tests in HSE06 on a few centres, the largest coupling of the atom with the most spin changed by up to 7% in a cell twice as large (5 centres, in SiC, AlN, Si₃N₄ and HfO₂), by up to 3% with a higher cutoff and finer grids (9 centres), and by under 1% when relaxed further (10). In the first two of those tests, weaker couplings changed by up to 11% and 6%. All of those were at the Γ point. For five more centres in smaller cells of InGaZnO₄, In₂O₃ and ZnO, three of them at a mean-value point, the higher cutoff and finer grids changed none by over 4%. In narrower gaps the spin reaches further, and the errors are larger: for Se⁺ in Si, in PBEsol, 512 sites on a mesh changed the nearest Si's coupling by about 20%, and a weaker one by over a factor of two. Each PAW file was tested on a few small radicals or free ions, against all-electron X2C in PySCF in the same functional, with the coupling's operator by our own code. Each isotope below has VASP's error in a for the worst test with s-like spin, and for the worst with pure p or d spin, whose a comes from polarisation alone, where there was such a test. Those errors are percentages of the all-electron HSE06 value, and a positive one lies on the side away from zero. With p or d spin, much of r²SCAN's and PBEsol's difference from HSE06 in a is this error in the core's treatment, so b and the atoms' spins compare the functionals more fairly. The field gradients weren't tested in that way. Quadrupole couplings of B, Zn, Ga, Ge and In may be somewhat off. Searching 47 defects again, with three times the random moves, found a state that was over 0.1 eV lower at 5 of their 154 stable charges (3%), all in oxides.", "definitions": "Couplings are for H = S·A·I, with the state's whole spin S, and include the sign of the isotope's magnetic moment. The isotropic part a is the contact term. The axial part b is half of the dipolar principal value of largest size, so an axial tensor has a + 2b along its axis and a − b across it. At g = 2, 28.0 MHz splits a line by 1 mT. Vzz is the electric field gradient's principal value of largest size, and η is |Vxx − Vyy|/|Vzz|. In the methods other than HSE06, b and Vzz are from the principal values whose axes lie nearest to HSE06's. An atom's spin is the net spin, in electrons, of all the space that is nearer to it than to any other atom, so a vacancy's is shared among its neighbours. The parts by angular momentum are those within its PAW sphere, which misses much of a diffuse orbital and can take in some of a neighbour's. Places are in Å from the defect's middle. They and the axes are in the Cartesian frame of the primitive cell below. A small v is a vacancy.", "notes": ["In the search this charge was never the lowest, at any Fermi level in the gap, so it would be seen only out of equilibrium, as after light or irradiation.", "Another state, with S = 3/2, was relaxed too, and in HSE06 lies 0.41 eV above this one.", "Spin lies in the d shell of Mo. Except in high-spin d⁵ and octahedral d³, the missing orbital term can change its couplings by up to a factor of three, or even their sign."], "structure_in_HSE06": {"in_words": "One Mo lies 0.56 Å from a 7-fold site of Hf, with 5 O at 2.04 to 2.27 Å and 1 Hf at 2.74 Å.", "atoms_as_element_x_y_z_spin": ["Mo 0.00 0.00 0.00 1.00", "O 1.16 0.72 1.52 0.05", "O -1.03 -1.79 0.66 0.03", "O 1.20 1.40 -1.21 0.02", "O 1.82 -1.24 -0.21 0.01", "O -1.91 1.11 0.51 -0.01", "O -0.66 -1.67 -2.04 0.01", "Hf -0.39 1.89 1.95 -0.08", "O -1.20 0.99 -2.29 0.03"]}, "spin_on_all_atoms_by_element": {"HSE06": {"Hf": -0.12, "Mo": 1.0, "O": 0.12}, "DD-PBE0": {"Hf": -0.11, "Mo": 0.98, "O": 0.12}, "r²SCAN": {"Hf": -0.11, "Mo": 0.98, "O": 0.13}, "PBEsol": {"Hf": -0.04, "Mo": 0.86, "O": 0.17}}, "isotopes": {"⁹⁵Mo": {"I": "5/2", "γ/2π_MHz/T": -2.788, "Q_barn": -0.022, "natural_abundance_percent": 15.92, "tests_on_radicals": {"with pure d spin": {"all_electron_a_in_HSE06_MHz": 182, "VASP's_error_percent": {"HSE06": -7, "r²SCAN": -14, "PBEsol": -7}}}}, "¹⁷O": {"I": "5/2", "γ/2π_MHz/T": -5.774, "Q_barn": -0.0256, "natural_abundance_percent": 0.038, "tests_on_radicals": {"with s-like spin": {"all_electron_a_in_HSE06_MHz": -275, "VASP's_error_percent": {"HSE06": 3, "r²SCAN": 15, "PBEsol": 6}}, "with pure p spin": {"all_electron_a_in_HSE06_MHz": -58.8, "VASP's_error_percent": {"HSE06": 5, "r²SCAN": 69, "PBEsol": 19}}, "VASP's_error_in_b_in_HSE06_percent": 2}}, "¹⁷⁷Hf": {"I": "7/2", "γ/2π_MHz/T": 1.728, "Q_barn": 3.37, "natural_abundance_percent": 18.6, "tests_on_radicals": {"with pure d spin": "none", "with s-like spin": {"all_electron_a_in_HSE06_MHz": 511, "VASP's_error_percent": {"HSE06": 10, "r²SCAN": 10, "PBEsol": 12}}, "VASP's_error_in_b_in_HSE06_percent": -7}}}, "about_the_shells": "No symmetry was imposed on the runs. The approximate point group has those of the crystal's operations that keep the nearby atoms within 0.07 Å (0.2 Å in a flexible network, if its bonds match), and the main spins and their couplings within 15%, in HSE06 or on a mesh if one was run. Spins and tensors are averaged over it, since the supercell and its k-point often have less symmetry than the defect. Where they split like nuclei by more than that, the group found is too low. A shell is the nuclei of one element that lie about as far from the defect's middle and whose principal values match within about 5% of the largest, by symmetry or by chance. Its values are their mean, and its place, neighbours and axis are those of one of them. Only the defect's own atoms, those with the most spin and the most strongly coupled are given, and none that lies nearly as close to the defect's image in the next cell. The values are for one frozen structure, whose spin can be gathered on fewer atoms than ESR finds. A real centre that hops or tunnels between like distortions shows their average, and one on another of the host's sites may differ.", "approximate_point_group": "C1", "shells": [{"nucleus": "⁹⁵Mo", "count": 1, "role": "the defect's own and the one with the most spin in HSE06", "place_Å": "0.00 0.00 0.00", "neighbours": "5 O at 2.04 to 2.27 Å and 1 Hf at 2.74 Å", "spin_on_each_atom": {"HSE06": 1.001, "DD-PBE0": 0.985, "r²SCAN": 0.977, "PBEsol": 0.864}, "spin_in_its_sphere_in_HSE06": {"s": 0.003, "p": -0.003, "d": 0.874}, "isotropic_a_MHz": {"HSE06": 113, "DD-PBE0": 112, "r²SCAN": 106, "PBEsol": 61.5}, "core's_part_of_a_in_HSE06_MHz": 19.9, "axial_b_MHz": {"HSE06": 23.2, "DD-PBE0": 23.5, "r²SCAN": 21.1, "PBEsol": 24.7}, "principal_values_in_HSE06_MHz": [160, 109, 70.6], "quadrupole_coupling_eQVzz/h_MHz": {"HSE06": -4.11, "DD-PBE0": -4.11, "r²SCAN": -4.0, "PBEsol": -4.04}, "η_in_HSE06": 0.22}, {"nucleus": "¹⁷O", "count": 1, "place_Å": "-1.20 0.99 -2.29", "from_the_nearest_atom_with_the_most_spin_Å": 2.77, "neighbours": "3 Hf at 2.08 to 2.14 Å", "spin_on_each_atom": {"HSE06": 0.027, "DD-PBE0": 0.028, "r²SCAN": 0.028, "PBEsol": 0.03}, "spin_in_its_sphere_in_HSE06": {"s": 0.002, "p": 0.013}, "isotropic_a_MHz": {"HSE06": -18.6, "DD-PBE0": -18.6, "r²SCAN": -20.4, "PBEsol": -18.0}, "core's_part_of_a_in_HSE06_MHz": 2.0, "axial_b_MHz": {"HSE06": -3.1, "DD-PBE0": -3.13, "r²SCAN": -3.37, "PBEsol": -3.25}, "principal_values_in_HSE06_MHz": [-24.8, -15.6, -15.4], "axis_of_b_in_HSE06": "0.53 -0.30 0.79", "quadrupole_coupling_eQVzz/h_MHz": {"HSE06": 1.59, "DD-PBE0": 1.55, "r²SCAN": 1.44, "PBEsol": 1.18}, "η_in_HSE06": 0.43}, {"nucleus": "¹⁷⁷Hf", "count": 1, "place_Å": "-0.39 1.89 1.95", "from_the_nearest_atom_with_the_most_spin_Å": 2.74, "neighbours": "7 O at 1.99 to 2.41 Å and 1 Mo at 2.74 Å", "spin_on_each_atom": {"HSE06": -0.077, "DD-PBE0": -0.072, "r²SCAN": -0.074, "PBEsol": -0.038}, "spin_in_its_sphere_in_HSE06": {"s": -0.001, "p": -0.001, "d": -0.065}, "isotropic_a_MHz": {"HSE06": -20.3, "DD-PBE0": -19.8, "r²SCAN": -20.3, "PBEsol": -13.6}, "axial_b_MHz": {"HSE06": -0.78, "DD-PBE0": -0.76, "r²SCAN": -0.7, "PBEsol": -0.45}, "principal_values_in_HSE06_MHz": [-21.8, -19.8, -19.1], "axis_of_b_in_HSE06": "-0.51 0.80 0.32"}, {"nucleus": "¹⁷O", "count": 1, "place_Å": "1.16 0.72 1.52", "from_the_nearest_atom_with_the_most_spin_Å": 2.04, "neighbours": "2 Hf at 1.95 to 1.99 Å and 1 Mo at 2.04 Å", "spin_on_each_atom": {"HSE06": 0.048, "DD-PBE0": 0.05, "r²SCAN": 0.053, "PBEsol": 0.065}, "spin_in_its_sphere_in_HSE06": {"p": 0.028}, "isotropic_a_MHz": {"HSE06": -2.86, "DD-PBE0": -2.65, "r²SCAN": -6.6, "PBEsol": -0.95}, "core's_part_of_a_in_HSE06_MHz": 5.22, "axial_b_MHz": {"HSE06": -7.95, "DD-PBE0": -8.08, "r²SCAN": -8.09, "PBEsol": -9.42}, "principal_values_in_HSE06_MHz": [-18.8, 7.52, 2.67], "axis_of_b_in_HSE06": "0.25 0.73 -0.63", "quadrupole_coupling_eQVzz/h_MHz": {"HSE06": -2.33, "DD-PBE0": -2.35, "r²SCAN": -2.41, "PBEsol": -2.57}, "η_in_HSE06": 0.74}, {"nucleus": "¹⁷⁷Hf", "count": 1, "place_Å": "-0.37 -3.19 2.08", "from_the_nearest_atom_with_the_most_spin_Å": 3.82, "neighbours": "7 O at 2.04 to 2.26 Å", "spin_on_each_atom": {"HSE06": 0.003, "DD-PBE0": 0.003, "r²SCAN": 0.003, "PBEsol": 0.004}, "spin_in_its_sphere_in_HSE06": {"d": 0.003}, "isotropic_a_MHz": {"HSE06": 8.32, "DD-PBE0": 8.5, "r²SCAN": 8.86, "PBEsol": 10.2}, "axial_b_MHz": {"HSE06": 0.43, "DD-PBE0": 0.44, "r²SCAN": 0.43, "PBEsol": 0.54}, "principal_values_in_HSE06_MHz": [9.17, 7.97, 7.8], "axis_of_b_in_HSE06": "0.30 -0.67 0.68"}, {"nucleus": "¹⁷O", "count": 1, "place_Å": "-1.03 -1.79 0.66", "from_the_nearest_atom_with_the_most_spin_Å": 2.17, "neighbours": "3 Hf at 2.09 to 2.19 Å and 1 Mo at 2.17 Å", "spin_on_each_atom": {"HSE06": 0.033, "DD-PBE0": 0.034, "r²SCAN": 0.035, "PBEsol": 0.04}, "spin_in_its_sphere_in_HSE06": {"p": 0.006}, "isotropic_a_MHz": {"HSE06": 2.75, "DD-PBE0": 2.58, "r²SCAN": -1.18, "PBEsol": 2.84}, "core's_part_of_a_in_HSE06_MHz": 1.29, "axial_b_MHz": {"HSE06": -3.32, "DD-PBE0": -3.35, "r²SCAN": -3.28, "PBEsol": -3.66}, "principal_values_in_HSE06_MHz": [8.04, 4.11, -3.89], "axis_of_b_in_HSE06": "0.53 -0.28 0.80", "quadrupole_coupling_eQVzz/h_MHz": {"HSE06": -1.4, "DD-PBE0": -1.42, "r²SCAN": -1.42, "PBEsol": -1.59}, "η_in_HSE06": 0.32}, {"nucleus": "¹⁷⁷Hf", "count": 1, "place_Å": "2.90 2.40 -0.97", "from_the_nearest_atom_with_the_most_spin_Å": 3.89, "neighbours": "7 O at 1.99 to 2.29 Å", "spin_on_each_atom": {"HSE06": 0.002, "DD-PBE0": 0.002, "r²SCAN": 0.002, "PBEsol": 0.002}, "spin_in_its_sphere_in_HSE06": {"d": 0.001}, "isotropic_a_MHz": {"HSE06": 6.37, "DD-PBE0": 6.51, "r²SCAN": 6.61, "PBEsol": 7.26}, "axial_b_MHz": {"HSE06": 0.28, "DD-PBE0": 0.28, "r²SCAN": 0.28, "PBEsol": 0.35}, "principal_values_in_HSE06_MHz": [6.92, 6.11, 6.08], "axis_of_b_in_HSE06": "0.75 0.58 -0.31"}, {"nucleus": "¹⁷O", "count": 1, "place_Å": "1.20 1.40 -1.21", "from_the_nearest_atom_with_the_most_spin_Å": 2.21, "neighbours": "2 Hf at 1.99 to 2.08 Å and 1 Mo at 2.21 Å", "spin_on_each_atom": {"HSE06": 0.018, "DD-PBE0": 0.018, "r²SCAN": 0.018, "PBEsol": 0.018}, "isotropic_a_MHz": {"HSE06": 3.0, "DD-PBE0": 2.71, "r²SCAN": 0.15, "PBEsol": 1.65}, "core's_part_of_a_in_HSE06_MHz": 0.22, "axial_b_MHz": {"HSE06": -1.2, "DD-PBE0": -1.22, "r²SCAN": -1.16, "PBEsol": -1.39}, "principal_values_in_HSE06_MHz": [5.23, 3.17, 0.6], "quadrupole_coupling_eQVzz/h_MHz": {"HSE06": -1.85, "DD-PBE0": -1.85, "r²SCAN": -1.8, "PBEsol": -2.01}, "η_in_HSE06": 0.58}], "agreement_between_methods": {"about": "Each is against HSE06. The overlap is 1 − Σ|s − s′|/Σ(|s| + |s′|) over all atoms, and is 1 where their spins are the same. The counts and the mean are over the shells above that have a principal value of 5 MHz or more in HSE06, and the mean is of the changes' sizes, in the principal value whose axis lies nearest to that of HSE06's largest. DD-PBE0 has nearly HSE06's share of exact exchange in this host, so their agreement is little test.", "DD-PBE0": {"overlap_of_the_atoms'_spins": 0.99, "shells_with_the_same_sign_of_a": "8 of 8", "same_strongest_shell": true, "mean_change_in_the_largest_principal_value_percent": 2}, "r²SCAN": {"overlap_of_the_atoms'_spins": 0.98, "shells_with_the_same_sign_of_a": "7 of 8", "same_strongest_shell": true, "mean_change_in_the_largest_principal_value_percent": 20}, "PBEsol": {"overlap_of_the_atoms'_spins": 0.89, "shells_with_the_same_sign_of_a": "8 of 8", "same_strongest_shell": true, "mean_change_in_the_largest_principal_value_percent": 18}}, "host_crystal": {"space_group": "P2_1/c", "primitive_cell_Å": ["5.1136 0.0000 -0.0068", "0.0000 5.1816 0.0000", "-0.8647 0.0000 5.2237"], "supercell_matrix": [[-1, 2, -1], [1, 2, 1], [2, -1, -1]], "nearest_image_Å": 12.4}, "run_times": ["a rough start in PBEsol or PBEsol+U, an HSE06 relaxation, and the couplings in HSE06 and then in the three other methods, in VASP (144 atoms): 9,938 s on 16 vCPUs (AMD EPYC).", "a rough start in PBEsol or PBEsol+U and an HSE06 relaxation of the other state, in VASP (144 atoms): 5,706 s on 16 vCPUs (Intel Xeon)."]}